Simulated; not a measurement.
{"title": "Selective deposition: binding and first reactions of Ta(NMe₂)₅ [pentakis(dimethylamido)tantalum] on methylated amorphous SiO₂ (a model of SiOCH), with 2.8 Si–CH₃ and 1.4 OH per nm²", "notation": "A star marks what is bound to the surface. NMe₂ is dimethylamido.", "series": [{"series": "Selective deposition: Ta(NMe₂)₅ [pentakis(dimethylamido)tantalum] on each surface", "what_changes": "the surface"}, {"series": "Selective deposition: each precursor on methylated amorphous SiO₂ (a model of SiOCH), with 2.8 Si–CH₃ and 1.4 OH per nm²", "what_changes": "the precursor"}], "method": {"slab": "The slab was cut from a glass that the learned potential PET-MAD-S 1.6 quenched from the melt, and that r²SCAN+rVV10 relaxed to zero stress. Its lower part is held, and the cut bonds there are capped with H or OH. That potential chose which silanols to condense, and CH₃ then took the place of four of the six OH that were left. One OH lies in the open, and the other is sheltered, on a Si that also bears a CH₃. r²SCAN+rVV10 relaxed that, and found none of a learned potential's annealed forms lower. For this record DFT relaxed all but the 34 held atoms of the slab's 109 (Si₂₉C₄H₂₀O₅₆), in a periodic cell of 12.05 by 12.04 Å at 91° (1.45 nm²) that is 32.5 Å high.", "dft": "Plane-wave PAW DFT, with a cutoff of 540 eV (around which the plane waves fade out), the Γ point alone, Gaussian smearing of 0.01 eV and a dipole correction. Each gas is one molecule in a box, at the same cutoff. Structures were converged on r²SCAN+rVV10's own forces, to 0.03 eV/Å unless a doubt says otherwise, by our optimiser, in which a learned potential only chooses the next point. Each energy is then a single point with a search for lower electronic states, magnetic ones included. The values in HSE06-D3(BJ), optB88-vdW, rev-vdW-DF2 and ωB97M-V are such single points on r²SCAN+rVV10's structures, and not those methods' own minima or saddles.", "search_for_poses": "Poses of the whole molecule were proposed by the learned potential PET-MAD-S 1.6.0 and another learned potential, from 240 starts and by brief heating. DFT relaxed 7 of the lowest. The bound state is the lowest that stayed whole, of those and of the reactions' own starts, and a lower one may exist.", "search_for_reactions": "The sorts of reaction were chosen by rule, from the molecule's groups and the face's sites. Each was searched with the potential PET-MAD (PET-MAD-S 1.6, learned from r²SCAN without spin), with D3(BJ) added, from many docked starts at a few sites of each kind and from the lowest poses, by climbing from half-made bonds and by driving them. A second search with a learned potential proposed further paths. DFT followed the likeliest paths of the likeliest sorts, going by their tops and by how firmly their products are held. A product is its own path's, and a lower one may lie at another site. A saddle has a negative curvature in DFT, and was followed down on both sides. No barrier was searched for between the gas, the bound state and a path's own start. A lower path, or another reaction altogether, may exist.", "warnings": "The optimiser's points go through the program's interface for dynamics, which can warn of a trajectory's energy whenever the search jumps to an unrelated structure. A real change of electronic state at a given structure shows against its single point, and is then listed as a doubt.", "states": "All of these are r²SCAN+rVV10's, unless a key names another method. An atom's number is its place in the cell, and a bonded neighbour is any atom within about 1.3 times the sum of the covalent radii, which at a saddle can be a mere contact. Energies count from the surface before the step, with any arriving gas far away. An imaginary wavenumber is from DFT's curvature along a direction that the optimiser's model gave, so its size is a lower limit. A slab's gap and edges are those of the whole thin slab at its k-points, surface states and underside included, so they aren't the material's own. Where a molecule has no bound empty level, its LUMO is a state of its box. The dipole is the whole cell's, and is positive where its positive end is on top. Lists of vibrations hold the other atoms still, and so can give a smaller imaginary one. Positions are those of the molecule and the atoms that hold it, with the vacuum along +z."}, "known_errors": ["This method's transition states missed our check against measurements: r²SCAN+rVV10 put 18 of 19, mostly of small molecules on silicon and metals, lower against the gas than experiments do, and was off by 0.38 eV on average (76% of their mean size, or 3.7 decades in a rate at 250 °C), and rev-vdW-DF2 by 0.30 eV (59%). A second check judged r²SCAN+rVV10's mean errors by pass marks that we fixed beforehand. Its measurements are mostly of small molecules, and its desorptions mostly of weakly bound ones, near 200 K. The 55 free-energy barriers to desorption from metals were 22% off, mostly too high, which passes, but is no better than guessing one value for all (rev-vdW-DF2 was 30% off, mostly too low, and misses). Without Au and Ag r²SCAN+rVV10's error is 32%, which would miss. The 31 on bare oxides and graphite were 18% off, which passes (rev-vdW-DF2 was 29% off, and misses). The 20 prefactors of desorption were 1.5 decades off, mostly too high, which only just passes, but is no better than guessing one value for all. The 16 free-energy barriers to a first reaction on metals were 26% off, mostly too low, which misses (rev-vdW-DF2 was 26% off, mostly too low, and misses). The 14 free-energy barriers to a layer's decomposition on metals were 51% off, mostly too high, which misses, and is no better than guessing one value for all (rev-vdW-DF2 was 50% off, and misses). The worst was four times too high, in a perfect layer that left its fragments no free site, and 3 more layers gave no value. The 10 chances that a precursor reacts at a collision were 4.2 decades off, too high in 8, which misses, and is no better than guessing one value for all (rev-vdW-DF2 was 4.0 decades off, too high in 8, and misses). About half of those references are our estimates from the dose that saturates a face, whereas the calculation is for its best site. The 12 chances that H₂ or CH₄ reacts at a collision with a metal were 1.6 decades off, too high in 12, which passes (rev-vdW-DF2 was 1.0 decades off, too high in 10, and passes). The 43 full layers' densities were 27% off, which misses. On metals the outcome was right for 42 of 43 molecules that react on heating, and 18 of 27 that leave whole, which misses. Another 5 of its slowest cases hadn't ended. No rate was checked for a precursor of Mo, Ru or Hf, on a native oxide, or for any precursor on a layer.", "In r²SCAN+rVV10, 39 bound states moved by 0.02 eV on average (1% of the binding), and by 0.2 eV at most. The tops of 34 fastest reactions moved by 0.11 eV (11% of the barrier): four were lower by 0.1 to 0.5 eV, and three were higher, the worst by 0.8 and 1.2 eV. Once a slower reaction's top fell by 0.5 eV, which made it the fastest. Both searches share their potentials and their rules for sites, so they can miss the same path.", "Outside the rates, energies are electronic ones, extrapolated to no smearing, with no zero-point, thermal or entropy terms and no spin–orbit coupling. They hold for this slab and coverage, and the slab's size wasn't varied for this case.", "The face is one ideal slab, without steps, defects or impurities other than any that its description names, and it carries one such molecule in each cell.", "These are calculated steps on ideal slabs, and no forecast of whether or where a film grows, even where the methods agree. A rule that we built on such steps called 22 of 50 published cases of selective deposition rightly (44%), where always saying “no selectivity” gets 25.", "The SiOCH slab may not be in its lowest form. "], "doubts": ["This is one patch of 1.5 nm² of one glass, whose sites differ from each other and from other patches'. It has strained small rings, and hollows about 5 Å deep. Its methyls are all on top, where a real low-k film also has them inside, and often pores."], "binding": {"value": {"quantity": "adsorption energy, which is negative where it binds. With its sign turned it's the barrier to desorption, if none lies in the way of adsorption", "eV": {"r²SCAN+rVV10": -0.96, "HSE06-D3(BJ)": -1.04, "optB88-vdW": -1.21, "rev-vdW-DF2": -0.87, "ωB97M-V": -0.99}, "agreement": "The slab's 5 methods with dispersion agree on the sign, and span 0.34 eV, or 35% of r²SCAN+rVV10's value."}, "relaxed_poses_above_the_lowest_in_r²SCAN+rVV10_eV": "0.00, 0.00, 0.11, 0.11, 0.16, 0.17, 0.23. These are the relaxations' own energies, before any search for a lower magnetic state.", "held_by": "1 hydrogen bond between its N and the face's H", "shortest_distances_Å": {"its N to the face's H": 1.73}, "states": {"the surface alone": {"bonded_neighbours_Å": {"H107": "O106 0.96"}, "bader_charges_e": {"H107": 0.61}, "gap_eV": {"r²SCAN+rVV10": 6.29, "HSE06-D3(BJ)": 7.33}, "band_edges_from_the_vacuum_eV": {"r²SCAN+rVV10": {"highest_filled": -7.73, "lowest_empty": -1.43}, "HSE06-D3(BJ)": {"highest_filled": -8.57, "lowest_empty": -1.24}}, "dipole_e_Å": -0.13}, "the free molecule": {"bonded_neighbours_Å": {"Ta110": "N139 1.98, N148 2.03, N112 2.03, N121 2.04, N130 2.04", "N139": "C138 1.45, C140 1.45, Ta110 1.98"}, "bader_charges_e": {"Ta110": 2.64, "N139": -1.25}, "homo_lumo_gap_eV": {"r²SCAN+rVV10": 3.62, "HSE06-D3(BJ)": 4.46}}, "the bound molecule": {"bonded_neighbours_Å": {"H107": "O106 1.00", "Ta110": "N112 2.02, N148 2.03, N139 2.03, N121 2.03, N130 2.04", "N139": "C138 1.46, C140 1.46, Ta110 2.03"}, "bader_charges_e": {"H107": 0.63, "Ta110": 2.63, "N139": -1.26, "sum over the atoms from the gas": 0.07}, "gap_eV": {"r²SCAN+rVV10": 3.42, "HSE06-D3(BJ)": 4.2}, "dipole_e_Å": 0.11}}, "vibrations": {"method": "r²SCAN+rVV10, harmonic, with imaginary wavenumbers written as negative", "moving_atoms": "C10H31N5Ta", "zero_point_energy_less_the_reactants_eV": 0.06, "wavenumbers_per_cm": [3126, 3120, 3117, 3106, 3101, 3098, 3092, 3089, 3083, 3078, 3019, 3003, 3000, 2999, 2986, 2980, 2978, 2975, 2963, 2960, 2959, 2957, 2952, 2943, 2939, 2936, 2930, 2928, 2927, 2924, 2921, 1510, 1508, 1507, 1504, 1502, 1494, 1490, 1489, 1488, 1485, 1484, 1481, 1479, 1478, 1474, 1473, 1466, 1464, 1462, 1461, 1450, 1447, 1445, 1443, 1441, 1426, 1421, 1421, 1420, 1418, 1274, 1268, 1266, 1264, 1261, 1171, 1164, 1160, 1157, 1154, 1153, 1151, 1150, 1148, 1146, 1107, 1105, 1097, 1097, 1092, 1073, 1069, 1066, 1063, 1060, 1057, 993, 967, 963, 958, 954, 857, 547, 536, 535, 529, 526, 390, 387, 369, 361, 346, 337, 326, 318, 309, 297, 278, 275, 267, 261, 258, 256, 251, 242, 240, 238, 234, 230, 230, 222, 211, 184, 173, 158, 152, 139, 138, 118, 111, 102, 88, 74, 58, 49, 48, 35, 26, 21, 8]}, "positions_Å": "O106 11.26 1.02 15.78; H107 11.39 0.43 16.57; Ta110 13.03 0.09 18.96; C111 14.36 0.85 16.33; N112 14.07 1.27 17.69; C113 14.76 2.51 17.99; H114 15.44 0.77 16.14; H115 13.92 -0.13 16.13; H116 13.94 1.56 15.61; H117 14.52 2.85 19.00; H118 14.47 3.30 17.28; H119 15.85 2.40 17.92; C120 14.20 -2.70 18.94; N121 14.47 -1.31 18.62; C122 15.87 -1.15 18.28; H123 14.33 -3.33 18.05; H124 13.18 -2.83 19.30; H125 14.88 -3.07 19.72; H126 16.10 -0.11 18.07; H127 16.13 -1.75 17.40; H128 16.51 -1.50 19.11; C129 12.44 2.38 21.07; N130 12.28 1.81 19.76; C131 11.69 2.79 18.87; H132 12.97 1.70 21.73; H133 11.47 2.63 21.53; H134 13.01 3.32 21.03; H135 10.68 3.07 19.22; H136 11.59 2.41 17.85; H137 12.28 3.71 18.83; C138 10.05 -0.38 18.37; N139 11.43 -0.63 17.94; C140 11.51 -1.87 17.18; H141 9.98 0.57 18.90; H142 9.69 -1.18 19.03; H143 9.38 -0.33 17.50; H144 10.84 -1.84 16.30; H145 12.52 -2.04 16.83; H146 11.21 -2.74 17.78; C147 11.74 -0.63 21.62; N148 12.97 -0.64 20.85; C149 14.07 -1.08 21.68; H150 10.91 -0.21 21.04; H151 11.46 -1.65 21.92; H152 11.82 -0.04 22.54; H153 14.22 -0.41 22.53; H154 13.88 -2.08 22.09; H155 14.99 -1.11 21.10"}, "reactions": [{"sort": "exchange of its NMe₂ with the face's O–H", "equation": "O–H* + Ta(NMe₂)₅ → O–Ta(NMe₂)₄* + HNMe₂", "reacting_bonds": {"where_the_path's_search_began": "at an OH bonded to one Si, with that group's own hydrogen", "bonds_to_form": ["H107–N121", "Ta110–O106"], "bonds_to_break": ["O106–H107"], "bonds_free_to_break_or_stay": ["Ta110–N121"]}, "outcome": "One saddle was found on the path.", "values": [{"quantity": "barrier, from the bound molecule to the highest saddle", "eV": {"r²SCAN+rVV10": 0.08, "HSE06-D3(BJ)": 0.07, "optB88-vdW": 0.05, "rev-vdW-DF2": 0.06, "ωB97M-V": 0.13}, "agreement": "The slab's 5 methods with dispersion span 0.08 eV, about a value near zero."}, {"quantity": "energy of the highest saddle, from the reactants apart", "eV": {"r²SCAN+rVV10": -0.88, "HSE06-D3(BJ)": -0.97, "optB88-vdW": -1.16, "rev-vdW-DF2": -0.8, "ωB97M-V": -0.85}, "agreement": "The slab's 5 methods with dispersion agree on the sign, and span 0.36 eV, or 41% of r²SCAN+rVV10's value."}, {"quantity": "reaction energy with all the products on the surface, from the reactants apart", "eV": {"r²SCAN+rVV10": -1.71, "HSE06-D3(BJ)": -1.76, "optB88-vdW": -1.95, "rev-vdW-DF2": -1.5, "ωB97M-V": -1.9}, "agreement": "The slab's 5 methods with dispersion agree on the sign, and span 0.45 eV, or 26% of r²SCAN+rVV10's value."}, {"quantity": "reaction energy with the by-product in the gas, from the reactants apart", "eV": {"r²SCAN+rVV10": -1.38, "HSE06-D3(BJ)": -1.58, "optB88-vdW": -1.61, "rev-vdW-DF2": -1.3, "ωB97M-V": -1.5}, "agreement": "The slab's 5 methods with dispersion agree on the sign, and span 0.31 eV, or 22% of r²SCAN+rVV10's value."}, {"quantity": "desorption energy of the by-product, which includes the surface's relaxation afterwards, with no barrier searched for", "eV": {"r²SCAN+rVV10": 0.32, "HSE06-D3(BJ)": 0.18, "optB88-vdW": 0.34, "rev-vdW-DF2": 0.19, "ωB97M-V": 0.4}, "agreement": "The slab's 5 methods with dispersion agree on the sign, and span 0.22 eV, or 69% of r²SCAN+rVV10's value."}], "states": [{"state": "the path's start", "is": "a minimum", "energy_eV": -0.9, "lengths_Å": {"H107–N121": 1.61, "Ta110–O106": 3.42, "O106–H107": 1.03, "Ta110–N121": 2.16}, "bonded_neighbours_Å": {"O106": "H107 1.03, Si71 1.58", "H107": "O106 1.03", "Ta110": "N148 1.98, N112 1.98, N139 1.99, N130 2.05, N121 2.16", "N121": "C120 1.46, C122 1.46, Ta110 2.16"}, "bader_charges_e": {"O106": -1.53, "H107": 0.63, "Ta110": 2.64, "N121": -1.23, "sum over the atoms from the gas": 0.11}, "gap_eV": {"r²SCAN+rVV10": 3.57, "HSE06-D3(BJ)": 4.29}, "dipole_e_Å": 0.33}, {"state": "the saddle", "is": "a saddle", "energy_eV": -0.88, "lengths_Å": {"H107–N121": 1.33, "Ta110–O106": 3.36, "O106–H107": 1.16, "Ta110–N121": 2.22}, "angles_deg": {"O106–H107–N121": 174, "Ta110–N121–H107": 92, "H107–O106–Ta110": 43, "N121–Ta110–O106": 48}, "imaginary_wavenumber_per_cm": 465, "bonded_neighbours_Å": {"O106": "H107 1.16, Si71 1.57", "H107": "O106 1.16, N121 1.33", "Ta110": "N139 1.97, N112 1.98, N148 1.98, N130 2.04, N121 2.22", "N121": "H107 1.33, C120 1.46, C122 1.46, Ta110 2.22"}, "bader_charges_e": {"O106": -1.55, "H107": 0.59, "Ta110": 2.63, "N121": -1.22}, "gap_eV": {"r²SCAN+rVV10": 3.49, "HSE06-D3(BJ)": 4.34}, "dipole_e_Å": 0.57}, {"state": "the path's end", "is": "a minimum", "energy_eV": -1.71, "lengths_Å": {"H107–N121": 1.02, "Ta110–O106": 2.06, "O106–H107": 2.18, "Ta110–N121": 2.46}, "bonded_neighbours_Å": {"O106": "Si71 1.59, Ta110 2.06", "H107": "N121 1.02", "Ta110": "N130 2.00, N148 2.03, N112 2.06, N139 2.07, N121 2.46, O106 2.06", "N121": "H107 1.02, C120 1.47, C122 1.47, Ta110 2.46"}, "bader_charges_e": {"O106": -1.54, "H107": 0.4, "Ta110": 2.74, "N121": -1.09}, "gap_eV": {"r²SCAN+rVV10": 3.19, "HSE06-D3(BJ)": 4.06}, "dipole_e_Å": 0.28}, {"state": "the surface after the step", "is": "a minimum", "lengths_Å": {"Ta110–O106": 1.97}, "bonded_neighbours_Å": {"O106": "Si71 1.59, Ta110 1.97", "Ta110": "N130 1.97, N148 1.97, N139 2.06, N112 2.06, O106 1.97"}, "bader_charges_e": {"O106": -1.52, "Ta110": 2.71}, "gap_eV": {"r²SCAN+rVV10": 3.42, "HSE06-D3(BJ)": 4.26}, "band_edges_from_the_vacuum_eV": {"r²SCAN+rVV10": {"highest_filled": -4.44, "lowest_empty": -1.02}, "HSE06-D3(BJ)": {"highest_filled": -5.01, "lowest_empty": -0.76}}, "dipole_e_Å": 0.28}, {"state": "the leaving gas", "is": "a molecule of C₂H₇N", "lengths_Å": {"H107–N121": 1.01}, "bonded_neighbours_Å": {"H107": "N121 1.01", "N121": "H107 1.01, C122 1.45, C120 1.45"}, "bader_charges_e": {"H107": 0.34, "N121": -1.03}, "homo_lumo_gap_eV": {"r²SCAN+rVV10": 5.15, "HSE06-D3(BJ)": 5.61}}], "vibrations_at_its_top": {"method": "r²SCAN+rVV10, harmonic, with imaginary wavenumbers written as negative", "moving_atoms": "C10H31N5Ta", "zero_point_energy_less_the_reactants_eV": -0.05, "wavenumbers_per_cm": [3142, 3131, 3125, 3124, 3123, 3119, 3097, 3086, 3078, 3069, 3024, 3022, 3014, 3004, 3003, 2996, 2994, 2988, 2978, 2975, 2965, 2962, 2960, 2955, 2953, 2948, 2946, 2937, 2935, 2924, 1511, 1509, 1505, 1504, 1500, 1496, 1493, 1489, 1486, 1481, 1481, 1480, 1479, 1476, 1471, 1468, 1466, 1461, 1461, 1455, 1453, 1451, 1448, 1446, 1442, 1435, 1429, 1426, 1422, 1421, 1415, 1392, 1288, 1281, 1278, 1255, 1245, 1190, 1168, 1162, 1155, 1150, 1148, 1147, 1145, 1143, 1142, 1102, 1099, 1097, 1093, 1089, 1082, 1074, 1067, 1056, 1052, 1001, 979, 969, 966, 941, 651, 560, 557, 552, 540, 491, 384, 377, 363, 345, 337, 328, 318, 307, 296, 289, 275, 263, 256, 243, 237, 229, 225, 219, 213, 206, 202, 193, 179, 172, 171, 162, 153, 148, 129, 119, 117, 106, 95, 85, 73, 66, 50, 42, 35, 24, 23, 12, -411]}, "positions_Å": {"the saddle": "Si71 10.34 0.73 14.59; O106 11.25 0.81 15.86; H107 11.18 1.15 16.98; Ta110 13.06 0.40 18.66; C111 12.07 -2.17 17.44; N112 12.01 -1.27 18.56; C113 11.22 -1.78 19.66; H114 11.08 -2.32 16.99; H115 12.73 -1.77 16.66; H116 12.46 -3.16 17.73; H117 11.14 -1.05 20.47; H118 11.66 -2.70 20.07; H119 10.20 -2.03 19.34; C120 11.06 2.87 18.38; N121 11.12 1.41 18.27; C122 9.79 0.86 18.54; H123 12.03 3.30 18.16; H124 10.75 3.19 19.39; H125 10.33 3.28 17.67; H126 9.76 -0.18 18.23; H127 9.03 1.40 17.96; H128 9.50 0.92 19.60; C129 14.86 -2.01 19.38; N130 14.77 -0.70 18.75; C131 16.11 -0.32 18.33; H132 13.88 -2.36 19.69; H133 15.51 -1.98 20.26; H134 15.29 -2.75 18.69; H135 16.80 -0.28 19.19; H136 16.11 0.66 17.86; H137 16.52 -1.04 17.62; C138 14.21 1.15 15.96; N139 13.93 1.56 17.32; C140 14.57 2.82 17.65; H141 13.79 0.16 15.76; H142 15.29 1.10 15.77; H143 13.75 1.84 15.24; H144 14.19 3.63 17.02; H145 14.40 3.09 18.69; H146 15.66 2.77 17.48; C147 14.46 1.31 21.20; N148 13.21 1.16 20.48; C149 12.09 1.56 21.32; H150 15.31 1.03 20.58; H151 14.60 2.35 21.53; H152 14.47 0.68 22.10; H153 12.07 0.96 22.24; H154 12.17 2.61 21.61; H155 11.15 1.42 20.80", "the surface after the step": "Si71 10.37 0.70 14.54; O106 11.29 0.82 15.83; Ta110 12.11 0.84 17.62; C111 9.63 -1.01 17.48; N112 10.38 -0.05 18.27; C113 9.71 0.10 19.55; H114 8.63 -0.62 17.22; H115 10.15 -1.27 16.56; H116 9.47 -1.94 18.04; H117 10.22 0.83 20.17; H118 9.67 -0.85 20.10; H119 8.66 0.42 19.42; C129 12.88 -1.97 18.54; N130 13.30 -0.68 17.99; C131 14.74 -0.71 17.74; H132 11.83 -1.96 18.79; H133 13.46 -2.20 19.44; H134 13.06 -2.77 17.81; H135 15.29 -0.80 18.69; H136 15.07 0.18 17.22; H137 15.00 -1.58 17.13; C138 13.92 2.09 15.38; N139 13.55 2.06 16.78; C140 14.49 2.89 17.51; H141 13.24 1.49 14.78; H142 14.94 1.70 15.23; H143 13.91 3.11 14.98; H144 14.54 3.90 17.09; H145 14.21 2.96 18.56; H146 15.51 2.47 17.45; C147 12.80 1.73 20.51; N148 12.13 1.95 19.25; C149 11.35 3.17 19.22; H150 13.39 0.82 20.48; H151 13.48 2.57 20.75; H152 12.08 1.66 21.34; H153 10.60 3.19 20.02; H154 11.99 4.05 19.33; H155 10.82 3.26 18.27"}}], "rates": {"about": "Rates are by transition-state theory, from each named method's energies on r²SCAN+rVV10's structures, with a value for each temperature. The spread is the range of the methods' logarithms. rev-vdW-DF2 and optB88-vdW are close kin, so their agreement shows little. Gases are ideal, with their translation, rigid rotation, symmetry number and spin. Calculated vibrations are r²SCAN+rVV10's harmonic ones, of the whole molecule and of the surface's light atoms that it engages. A small imaginary one counts as real, and any under 50 cm⁻¹ is raised to that. Every site is taken to cover 0.2 nm², to match the calculated one, to ignore its neighbours and to trap each molecule that strikes it while it's empty. Desorption follows from that by detailed balance. “At once” marks a constant over kT/h, about 10¹³ s⁻¹, where this theory fails and no spread is given. A reaction's rate is how fast an unreacted site is converted for good, if that were its only reaction. A product can fall back until its by-product leaves, or until a further step uses it up, which is assumed to take a second. Only the time that a site spends unreacted is counted, so a rate can exceed that step's. The rate includes the wait for a molecule, so it can't exceed the collisions, and methods that all reach that limit may still differ on the barrier. Tunnelling, other conformers and a weakly bound molecule's free gliding are left out, so the spread isn't the whole error. These are single steps on an ideal face, and not rates of growth.", "celsius": [150, 250, 350, 450], "gas_pressure_Pa": 10, "log10_collisions_with_a_site_per_second": [4.1, 4.1, 4.0, 4.0], "the_whole_molecule": {"vibrations": "calculated", "entropy_of_adsorption_J_per_mol_K_at_250_C_and_1_bar": -226, "desorption": {"log10_prefactor_per_second_at_250_C": 19.6, "arrhenius_activation_energy_eV_at_250_C": {"r²SCAN+rVV10": 0.85, "rev-vdW-DF2": 0.76, "optB88-vdW": 1.1, "HSE06-D3(BJ)": 0.93, "ωB97M-V": 0.88}, "log10_rate_constant_per_second": {"r²SCAN+rVV10": [9.5, 11.4, 12.8, "at once"], "rev-vdW-DF2": [10.6, 12.3, "at once", "at once"], "optB88-vdW": [6.5, 9.0, 10.7, 11.9], "HSE06-D3(BJ)": [8.6, 10.7, 12.1, 13.1], "ωB97M-V": [9.2, 11.2, 12.5, "at once"], "spread": [4.1, 3.3, null, null]}}, "log10_share_of_sites_taken_if_it_did_not_react": {"r²SCAN+rVV10": [-5.4, -7.4, -8.7, -9.7], "rev-vdW-DF2": [-6.5, -8.3, -9.5, -10.3], "optB88-vdW": [-2.4, -5.0, -6.7, -7.9], "HSE06-D3(BJ)": [-4.5, -6.6, -8.1, -9.1], "ωB97M-V": [-5.0, -7.1, -8.5, -9.5], "spread": [4.1, 3.3, 2.8, 2.4]}}, "reactions": [{"equation": "O–H* + Ta(NMe₂)₅ → O–Ta(NMe₂)₄* + HNMe₂", "vibrations": "calculated", "over_its_transition_state_from_the_bound_molecule": {"log10_rate_constant_per_second": {"r²SCAN+rVV10": ["at once", "at once", "at once", "at once"], "rev-vdW-DF2": ["at once", "at once", "at once", "at once"], "optB88-vdW": ["at once", "at once", "at once", "at once"], "HSE06-D3(BJ)": ["at once", "at once", "at once", "at once"], "ωB97M-V": ["at once", "at once", "at once", "at once"]}}, "log10_reverse_rate_constant_per_second": {"r²SCAN+rVV10": [6.8, 8.3, 9.3, 10.0], "rev-vdW-DF2": [8.4, 9.6, 10.4, 11.0], "optB88-vdW": [7.2, 8.6, 9.6, 10.3], "HSE06-D3(BJ)": [7.2, 8.6, 9.6, 10.3], "ωB97M-V": [4.2, 6.2, 7.6, 8.5], "spread": [4.2, 3.4, 2.8, 2.5]}, "desorption_of_its_by_product": "at once", "log10_chance_that_a_colliding_molecule_reacts_before_it_leaves": {"r²SCAN+rVV10": [0.0, 0.0, 0.0, -0.2], "rev-vdW-DF2": [0.0, 0.0, -0.1, -0.5], "optB88-vdW": [0.0, 0.0, 0.0, 0.0], "HSE06-D3(BJ)": [0.0, 0.0, 0.0, -0.1], "ωB97M-V": [0.0, 0.0, -0.1, -0.3], "spread": [0.0, 0.0, 0.1, 0.5]}, "log10_rate_per_site_per_second": {"r²SCAN+rVV10": [4.1, 4.1, 4.0, 3.7], "rev-vdW-DF2": [4.1, 4.0, 3.9, 3.4], "optB88-vdW": [4.1, 4.1, 4.0, 4.0], "HSE06-D3(BJ)": [4.1, 4.1, 4.0, 3.9], "ωB97M-V": [4.1, 4.1, 4.0, 3.7], "spread": [0.0, 0.1, 0.1, 0.6]}}]}, "run_times": ["placing of the adsorbate's starts, by geometry alone: 10 s on 4 vCPUs (Intel Xeon).", "relaxations with a learned potential, and not DFT, 2 runs (155 atoms): 4 to 65 s each on one shared H100.", "anneals by molecular dynamics, and relaxations with a learned potential, and not DFT, 2 runs (145 to 155 atoms): 13 to 58 s each on one shared H100.", "search for poses with the learned potential PET-MAD-S 1.6.0 and D3 (155 atoms): 2,586 s on 16 vCPUs (AMD EPYC).", "r²SCAN+rVV10 relaxation, with the learned potential PET-MAD choosing the steps, 13 runs (109 to 155 atoms): 42 to 590 s each on 16 vCPUs (AMD EPYC, Intel Xeon).", "r²SCAN+rVV10 single point, with a search for lower electronic states, 11 runs (109 to 155 atoms): 48 to 786 s each on 16 vCPUs (AMD EPYC, Intel Xeon).", "r²SCAN+rVV10 relaxation of a molecule in the DFT code, with the learned potential PET-MAD choosing the steps (46 atoms): 51 s on 16 vCPUs (AMD EPYC).", "r²SCAN+rVV10 single point of a molecule in the DFT code, with a search for lower electronic states (46 atoms): 72 s on 16 vCPUs (Intel Xeon).", "search for the step's paths with the learned potential PET-MAD and D3(BJ) (155 atoms): 4,393 s on 32 vCPUs (AMD EPYC).", "first guesses at the step's saddles with the learned potential PET-MAD and D3(BJ) (155 atoms): 761 s on 16 vCPUs (AMD EPYC).", "searches for saddles and their ends with a learned potential, and not DFT, 3 runs (155 atoms): 37 to 364 s each on one shared H100.", "turning groups about their bonds, with no energies: 5 s on 4 vCPUs (AMD EPYC).", "checks of the proposed structures with the learned potential PET-MAD and D3(BJ) (155 atoms): 633 s on 8 vCPUs (AMD EPYC).", "r²SCAN+rVV10 search for saddles and their ends in the DFT code, with the learned potential PET-MAD choosing the steps (155 atoms): 1,240 s on 32 vCPUs (AMD EPYC).", "r²SCAN+rVV10 relaxation of a molecule in the DFT code, with the learned potential PET-MAD choosing the steps (10 atoms): 40 s on 8 vCPUs (Intel Xeon).", "r²SCAN+rVV10 single point of a molecule in the DFT code, with a search for lower electronic states (10 atoms): 42 s on 8 vCPUs (Intel Xeon).", "rev-vdW-DF2 single point of a molecule in the DFT code, with a search for lower electronic states (46 atoms): 85 s on 16 vCPUs (Intel Xeon).", "optB88-vdW single point of a molecule in the DFT code, with a search for lower electronic states (46 atoms): 144 s on 16 vCPUs (Intel Xeon).", "HSE06-D3(BJ) single point of a molecule in the DFT code, with a search for lower electronic states (46 atoms): 115 s on 16 vCPUs (Intel Xeon).", "ωB97M-V single point of a molecule in the DFT code, with a search for lower electronic states (46 atoms): 207 s on 16 vCPUs (AMD EPYC).", "rev-vdW-DF2 single point of a molecule in the DFT code, with a search for lower electronic states (10 atoms): 39 s on 8 vCPUs (Intel Xeon).", "optB88-vdW single point of a molecule in the DFT code, with a search for lower electronic states (10 atoms): 38 s on 8 vCPUs (Intel Xeon).", "HSE06-D3(BJ) single point of a molecule in the DFT code, with a search for lower electronic states (10 atoms): 45 s on 8 vCPUs (Intel Xeon).", "ωB97M-V single point of a molecule in the DFT code, with a search for lower electronic states (10 atoms): 136 s on 8 vCPUs (Intel Xeon).", "rev-vdW-DF2 single point, with a search for lower electronic states, 2 runs (109 to 155 atoms): 34 to 54 s each on 16 vCPUs (AMD EPYC).", "optB88-vdW single point, with a search for lower electronic states, 2 runs (109 to 155 atoms): 43 to 53 s each on 16 vCPUs (AMD EPYC).", "HSE06-D3(BJ) single point, with a search for lower electronic states (109 atoms): 16 s on one H200.", "ωB97M-V single point, with a search for lower electronic states (109 atoms): 32 s on one H200.", "rev-vdW-DF2 single points on 4 structures in the DFT code, with a search for lower electronic states (155 atoms): 214 s on 16 vCPUs (AMD EPYC).", "optB88-vdW single points on 4 structures in the DFT code, with a search for lower electronic states (155 atoms): 294 s on 16 vCPUs (AMD EPYC).", "HSE06-D3(BJ) single points on 4 structures in the DFT code, with a search for lower electronic states (155 atoms): 2,232 s on 16 vCPUs (Intel Xeon).", "ωB97M-V single points on 4 structures in the DFT code, with a search for lower electronic states (155 atoms): 6,802 s on 16 vCPUs (Intel Xeon).", "r²SCAN+rVV10 force constants by finite differences in the DFT code, 27 runs (46 to 155 atoms): 55 to 3,021 s each on 16 vCPUs (AMD EPYC, Intel Xeon).", "HSE06-D3(BJ) single point, with a search for lower electronic states (155 atoms): 674 s on 16 vCPUs (Intel Xeon).", "ωB97M-V single point, with a search for lower electronic states (155 atoms): 850 s on 16 vCPUs (AMD EPYC).", "r²SCAN+rVV10 force constants by finite differences in the DFT code (10 atoms): 510 s on 8 vCPUs (Intel Xeon)."]}